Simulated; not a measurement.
{"material": "amorphous GeO₂", "defect": "In in place of Ge", "method": "These results are calculated by density functional theory, in the hybrid HSE06 unless a key names another functional. The film is modelled by 6 periodic cells, with no surface, which were chosen from 11 for a low energy and a wide gap. First the learned potential PET-MAD-S 1.6 quenched them from the melt at about 60 K/ps, with springs to keep hot anions from pairing. r²SCAN then aged each by keeping whichever of over 100 local disturbances lowered it, and r²SCAN+rVV10 relaxed it to zero stress. Plain r²SCAN then relaxed its atoms once more. Each site is a random Ge atom of a cell. The film only relaxes about the defect, and isn't melted or annealed with it, so an impurity that was there during growth may be bonded otherwise. Our plane-wave PAW DFT code relaxed each charge at fixed volume and spin, first in r²SCAN (500 eV) from distorted starts and from the neighbouring charges' structures, and then in HSE06 (450 eV) from the best of those, at the k-point (¼, ¼, ¼), with Γ too for the band edges. Spin–orbit coupling and zero-point motion are left out. Charged cells have Kumagai and Oba's correction, and vertical levels that of Gake et al., both in our own code, with the film's dielectric constants from perturbation theory in r²SCAN, at Γ in one to three of its cells.", "known_error": "In our tests, mostly on vacancies, H and main-group guests in oxides and nitrides, a site's thermodynamic level in HSE06 moved by 0.05 eV in VASP at the same structures (root mean square), by 0.2 in a cell four times as large, and by 0.2 with 60% more starts, which moved a mean of six sites by 0.1. Most hardly moved, and a few by 1 eV or more. Those starts moved HSE06's vertical levels by 0.4 eV, and formation energies in both HSE06 and r²SCAN by 0.2, apart from two sites in Si₃N₄. Where we compared them, HSE06's gaps of such cells lay from about 1.5 eV under measured ones (SiO₂ and AlN) to about 1 over (Nb₂O₅), so whether a level near an edge is in a real film's gap isn't settled.", "check_against_measurements": "In HSE06, eleven vertical levels in amorphous oxides were 0.9 eV from measured absorption, photoemission and detrapping energies (root mean square), which misses our bar of 0.6, though an absorption also has the attraction that these leave out. The error in a change was 1.2 eV, against 2.1 for predicting none. HSE06's thermodynamic levels in two silicate glasses failed against redox potentials in melts: under 80% of pairs were in order, and changes were worse than predicting none. A melt compensates each charge and these cells don't, and the errors follow the defect's charge, by about 1 eV for each unit.", "definitions": "A level is the Fermi level at which two relaxed charges are equal in energy, whatever barrier lies between them. A vertical level keeps the atoms of its first charge, and has no attraction between electron and hole. Each method's edges are its own highest filled and lowest empty levels of the same cell with nothing added. They can be tail states, and they and the film's own traps can lie on the miscoordinated atoms that a fast quench leaves. U is the level at which a charge gains an electron less that at which it loses one. It is given only at sites where every carrier is on or beside the defect, and the spin on the In changes in both steps with no bond between anions made or broken, so its mean needn't be the difference of the mean levels. A carrier counts as spread if under about half of it lies in a sphere of 15 atoms' volume. So small a cell can't hold a shallow, hydrogen-like state. A state with no unpaired electron is spin-restricted. Each method has its own state of each charge, which is the lowest that it found, except that one with a spread carrier has to be 0.7 eV lower to count, and one with a carrier trapped elsewhere 0.5 eV. Charges that weren't tried can be lower, as the film itself can trap further carriers. A bond is any contact within 0.45 Å of the covalent radii's sum that no third atom bridges at over 80°. Formation energies have the Fermi level at the method's own valence edge, and exchange atoms with tetragonal In and Ge. They leave out what the glass itself gained, where undoing the defect shows a gain. If the In held all the change, its formal valence would be the charge plus 4. An atom's spin or share is that in its Voronoi cell.", "charges_tried": ["0", "−1", "−2"], "charges_left_out_as_too_large_for_the_cell": ["−3"], "site": "3 of 6", "place_angstrom": [2.96, 2.74, 10.77], "bonds_of_the_Ge_that_was_there_in_r2scan": "O at 1.74, O at 1.74, O at 1.75, O at 1.77 Å", "the_host_cells_atoms_by_number_of_bonds_in_r2scan": {"Ge": {"4": 36}, "O": {"2": 72}}, "structure_before_relaxing_made_from_the_r2scan_host": {"lattice_angstrom": [[11.871, 0.337, -0.143], [0.337, 11.503, -0.163], [-0.143, -0.163, 11.832]], "positions_angstrom": {"Ge1": [6.49, 5.72, 2.57], "Ge2": [10.63, 5.95, 10.09], "Ge3": [8.64, 4.11, 6.23], "Ge4": [8.66, 0.97, 2.35], "Ge5": [1.53, 6.76, 9.7], "Ge6": [4.38, 7.47, 6.93], "Ge7": [0.75, 2.35, 8.6], "Ge8": [7.07, 1.89, 9.2], "Ge9": [2.0, 2.02, 1.75], "Ge10": [11.28, 3.76, 1.53], "Ge11": [10.43, 9.79, 6.23], "Ge12": [10.94, 9.11, 3.03], "Ge13": [4.74, 0.14, 9.96], "Ge14": [5.95, 2.52, 6.36], "Ge15": [10.2, 1.43, 7.1], "Ge16": [7.87, 9.61, 2.32], "Ge17": [10.35, 2.69, 4.35], "Ge18": [2.46, -0.08, 8.07], "Ge19": [8.98, 5.79, 0.71], "Ge20": [9.36, 3.16, 10.89], "Ge21": [9.09, 7.11, 7.65], "Ge22": [11.99, 11.28, 1.02], "Ge23": [6.32, 7.17, 9.45], "Ge24": [1.17, 9.81, 10.39], "Ge25": [5.7, 9.36, 11.66], "Ge26": [5.48, 4.32, 10.56], "Ge27": [6.53, 2.87, 1.51], "Ge28": [1.08, 4.96, 7.02], "Ge29": [4.41, 2.28, 3.77], "Ge30": [5.75, 7.99, 4.33], "Ge31": [1.73, 9.08, 6.42], "Ge32": [0.99, 6.77, 4.46], "Ge33": [3.48, 6.62, 2.73], "Ge34": [3.84, 4.47, 5.81], "Ge35": [3.2, 8.12, 0.17], "O36": [11.49, 7.48, 3.33], "O37": [11.06, 1.67, 5.58], "O38": [2.1, 1.61, 7.77], "O39": [6.76, 9.13, 3.55], "O40": [5.52, 8.43, 6.01], "O41": [2.46, 7.19, 1.43], "O42": [9.08, 2.77, 7.31], "O43": [4.82, 8.44, 0.72], "O44": [2.28, 10.72, 6.39], "O45": [10.09, 0.27, 1.73], "O46": [4.38, 3.99, 4.21], "O47": [9.88, 4.24, 5.01], "O48": [7.93, 7.46, 8.9], "O49": [0.08, 3.75, 7.76], "O50": [7.67, 6.58, 1.54], "O51": [3.05, 7.05, 10.5], "O52": [8.33, 4.36, -0.11], "O53": [6.54, 6.42, 4.16], "O54": [0.44, 5.8, 10.69], "O55": [4.79, 3.66, 7.03], "O56": [0.74, 8.33, 9.57], "O57": [7.11, 3.57, 5.57], "O58": [8.68, 1.9, 9.9], "O59": [10.59, 2.71, 0.29], "O60": [4.82, 10.84, 11.33], "O61": [4.43, 10.92, 8.32], "O62": [7.86, 1.84, 1.06], "O63": [2.23, 5.81, 3.68], "O64": [4.19, 7.98, 3.56], "O65": [1.06, 0.57, 1.58], "O66": [0.29, 6.03, 5.89], "O67": [5.19, 6.67, 8.23], "O68": [9.32, 8.48, 6.59], "O69": [6.66, 1.46, 7.54], "O70": [6.44, 0.49, 10.02], "O71": [2.78, 1.84, 3.31], "O72": [0.3, 9.51, 2.17], "O73": [10.33, 5.21, 1.71], "O74": [7.35, 9.62, 0.65], "O75": [1.84, 11.0, 9.33], "O76": [2.95, 8.32, 7.47], "O77": [11.46, 2.91, 3.05], "O78": [10.56, 6.72, 8.52], "O79": [6.13, 5.95, 10.69], "O80": [3.72, 4.3, 10.41], "O81": [9.85, 11.31, 6.92], "O82": [3.98, 1.7, 9.82], "O83": [1.92, 5.91, 8.23], "O84": [11.67, 10.81, 11.13], "O85": [1.7, 8.34, 4.85], "O86": [10.59, 10.02, 4.5], "O87": [3.21, 2.17, 0.51], "O88": [3.9, 6.21, 5.83], "O89": [6.46, 3.53, 9.34], "O90": [1.13, 3.53, 1.41], "O91": [9.57, 6.65, 11.31], "O92": [7.99, 11.25, 2.85], "O93": [11.98, 9.39, 6.93], "O94": [5.69, 3.48, 0.15], "O95": [11.3, 1.53, 8.46], "O96": [8.88, 1.99, 3.73], "O97": [5.07, 1.51, 5.2], "O98": [4.82, 5.72, 2.0], "O99": [5.89, 8.75, 10.04], "O100": [9.41, 8.8, 2.23], "O101": [2.19, 4.01, 6.08], "O102": [1.3, 2.78, 10.2], "O103": [5.44, 1.89, 2.43], "O104": [2.25, 9.48, 11.74], "O105": [10.28, 4.25, 9.87], "O106": [7.13, 4.12, 2.59], "O107": [8.41, 5.7, 6.88], "In108": [2.96, 2.74, 10.77]}}, "gap_in_hse06_ev": 5.15, "gap_in_r2scan_ev": 3.84, "levels": [{"charges": "0/−1", "above_valence_edge_in_hse06_ev": 1.95, "below_conduction_edge_in_hse06_ev": 3.2, "above_valence_edge_in_r2scan_ev": 1.1, "notes_on_hse06": ["Here the spin changes on the atoms beside the In, and hardly on the In itself."]}, {"charges": "−1/−2", "above_valence_edge_in_hse06_ev": null, "below_conduction_edge_in_hse06_ev": null, "notes_on_hse06": ["Here there is no value, as a carrier is spread over the cell at charge −2."]}], "vertical_levels": [{"from_charge": "0", "to_charge": "−1", "above_valence_edge_in_hse06_ev": 3.75, "below_conduction_edge_in_hse06_ev": 1.4}, {"from_charge": "−1", "to_charge": "0", "above_valence_edge_in_hse06_ev": 0.7, "below_conduction_edge_in_hse06_ev": 4.45}], "states_in_hse06": [{"charge": "0", "unpaired_electrons": 1, "carriers": "on or beside the defect", "lowest_of_the_charges_tried_at_fermi_levels": "below 1.95 eV", "formation_energy_in_r2scan_ev": 2.74, "bonds_of_the_added_In": "O at 1.99, O at 2.02, O at 2.03, O at 2.39, O at 2.49 Å", "atoms_with_most_spin": [{"atom": "O80", "spin": 0.9, "from_the_added_atom_angstrom": 2.4, "bonds": "Ge at 1.82, In at 2.39 Å"}], "other_minima": [{"uncorrected_energy_over_this_in_hse06_ev": 0.07, "unpaired_electrons": 1}, {"uncorrected_energy_over_this_in_hse06_ev": 0.4, "unpaired_electrons": 1}], "unpaired_electrons_tried_in_either_method": [1], "starts": {"HSE06": 3, "r²SCAN": 20}, "largest_force_ev_per_angstrom": 0.04, "relaxed_positions_of_atoms_that_moved_over_0.15_angstrom": {"Ge2": [10.41, 5.95, 10.01], "Ge4": [8.59, 1.05, 2.08], "Ge5": [1.33, 6.8, 9.85], "Ge6": [4.43, 7.61, 7.17], "Ge7": [0.67, 2.36, 8.45], "Ge8": [7.25, 1.63, 9.18], "Ge9": [1.82, 1.65, 2.0], "Ge10": [11.45, 3.84, 1.37], "Ge12": [10.79, 9.01, 2.96], "Ge14": [6.0, 2.34, 6.38], "Ge15": [10.21, 1.34, 6.8], "Ge16": [7.81, 9.89, 2.67], "Ge17": [10.45, 2.86, 4.07], "Ge19": [8.92, 5.69, 0.61], "Ge21": [8.98, 7.05, 7.47], "Ge22": [11.7, 11.3, 0.96], "Ge23": [6.43, 7.21, 9.61], "Ge24": [1.31, 9.9, 10.45], "Ge25": [5.81, 9.3, 11.81], "Ge26": [5.57, 4.1, 10.49], "Ge27": [6.26, 2.92, 1.59], "Ge29": [4.22, 2.28, 3.94], "Ge30": [5.89, 8.1, 4.57], "Ge33": [3.55, 6.78, 2.97], "Ge34": [3.97, 4.47, 6.08], "O37": [10.87, 1.6, 5.18], "O38": [2.21, 1.72, 7.87], "O39": [6.86, 9.41, 4.01], "O40": [5.64, 8.48, 6.25], "O41": [2.5, 7.39, 1.72], "O42": [9.17, 2.7, 7.2], "O43": [4.87, 8.28, 0.66], "O45": [9.66, 0.12, 1.1], "O46": [4.32, 3.96, 4.44], "O47": [9.79, 4.24, 4.89], "O48": [7.64, 7.51, 8.43], "O49": [0.0, 3.74, 7.56], "O51": [2.79, 6.79, 10.81], "O52": [8.33, 4.16, -0.05], "O53": [6.72, 6.59, 4.2], "O54": [0.13, 5.93, 10.77], "O55": [4.93, 3.5, 7.17], "O57": [7.14, 3.34, 5.5], "O58": [8.85, 1.73, 9.9], "O60": [4.81, 10.42, 10.95], "O61": [4.51, 11.12, 8.17], "O62": [7.4, 1.73, 1.01], "O63": [2.33, 5.94, 3.92], "O64": [4.31, 8.09, 3.83], "O65": [0.4, 0.63, 2.2], "O67": [4.89, 7.46, 8.82], "O68": [9.33, 8.37, 6.38], "O69": [6.81, 1.31, 7.51], "O70": [6.57, 0.23, 9.94], "O71": [2.58, 1.78, 3.58], "O72": [-0.02, 9.43, 1.94], "O73": [10.52, 5.32, 1.29], "O74": [6.89, 10.19, 1.23], "O75": [2.05, 11.05, 9.38], "O76": [2.84, 8.3, 7.32], "O77": [11.72, 3.5, 3.08], "O78": [10.39, 6.74, 8.45], "O79": [6.22, 5.72, 10.48], "O80": [3.82, 4.09, 9.98], "O81": [9.79, 11.27, 6.71], "O82": [4.26, 1.72, 10.19], "O83": [1.71, 5.95, 8.39], "O84": [11.88, 11.07, 11.09], "O85": [1.57, 8.47, 4.77], "O87": [2.83, 1.16, 0.71], "O88": [4.38, 6.14, 6.23], "O89": [6.66, 3.25, 9.46], "O90": [1.31, 3.24, 1.2], "O91": [9.18, 6.58, 11.09], "O92": [8.29, 11.5, 3.15], "O94": [5.44, 3.73, 0.29], "O95": [11.44, 1.36, 8.01], "O96": [9.27, 2.41, 2.89], "O98": [4.82, 5.82, 2.24], "O99": [6.85, 8.45, 10.74], "O100": [9.16, 8.83, 2.35], "O101": [2.31, 4.17, 6.33], "O102": [0.89, 2.82, 10.08], "O103": [5.06, 2.02, 2.45], "O105": [10.1, 4.25, 9.77], "O106": [6.97, 4.08, 2.69], "O107": [8.37, 5.55, 6.82], "In108": [2.56, 2.39, 11.08]}}, {"charge": "−1", "unpaired_electrons": 0, "lowest_of_the_charges_tried_at_fermi_levels": "above 1.95 eV", "formation_energy_in_r2scan_ev": 3.84, "correction_included_in_hse06_ev": 0.23, "bonds_of_the_added_In": "O at 2.03, O at 2.04, O at 2.04, O at 2.06 Å", "unpaired_electrons_tried_in_either_method": [0], "starts": {"HSE06": 1, "r²SCAN": 10}, "largest_force_ev_per_angstrom": 0.024, "relaxed_positions_of_atoms_that_moved_over_0.15_angstrom": {"Ge2": [10.45, 5.9, 9.99], "Ge4": [8.63, 1.06, 2.11], "Ge5": [1.35, 6.8, 9.83], "Ge6": [4.46, 7.64, 7.17], "Ge8": [7.18, 1.62, 9.24], "Ge9": [1.92, 1.83, 1.85], "Ge10": [11.42, 3.88, 1.41], "Ge13": [4.86, -0.03, 9.8], "Ge14": [5.98, 2.35, 6.41], "Ge15": [10.21, 1.33, 6.83], "Ge16": [7.85, 9.88, 2.64], "Ge17": [10.43, 2.88, 4.12], "Ge19": [8.91, 5.72, 0.59], "Ge21": [9.01, 7.04, 7.46], "Ge22": [11.8, 11.35, 0.94], "Ge23": [6.5, 7.22, 9.59], "Ge25": [5.84, 9.28, 11.81], "Ge26": [5.49, 4.18, 10.42], "Ge27": [6.32, 2.92, 1.53], "Ge29": [4.27, 2.32, 3.9], "Ge30": [5.9, 8.08, 4.54], "Ge33": [3.55, 6.8, 2.91], "Ge34": [4.01, 4.51, 6.06], "O37": [10.87, 1.61, 5.22], "O39": [6.91, 9.36, 3.98], "O40": [5.66, 8.49, 6.22], "O41": [2.5, 7.44, 1.69], "O45": [9.75, 0.15, 1.2], "O46": [4.38, 4.01, 4.42], "O48": [7.72, 7.6, 8.43], "O49": [0.06, 3.69, 7.56], "O51": [2.81, 6.92, 10.76], "O52": [8.33, 4.18, -0.03], "O53": [6.71, 6.56, 4.17], "O54": [0.18, 5.87, 10.73], "O55": [4.96, 3.56, 7.17], "O57": [7.15, 3.31, 5.52], "O58": [8.8, 1.72, 9.95], "O60": [4.82, 10.34, 10.9], "O61": [4.51, 10.9, 8.09], "O62": [7.48, 1.74, 0.99], "O63": [2.35, 5.93, 3.85], "O64": [4.33, 8.1, 3.78], "O65": [0.59, 0.68, 2.06], "O67": [4.96, 7.48, 8.8], "O68": [9.38, 8.33, 6.34], "O69": [6.77, 1.32, 7.54], "O70": [6.61, 0.11, 9.89], "O71": [2.64, 1.9, 3.46], "O72": [0.07, 9.5, 1.96], "O73": [10.48, 5.36, 1.33], "O74": [6.91, 10.18, 1.22], "O75": [2.01, 10.96, 9.26], "O76": [2.87, 8.31, 7.34], "O77": [11.67, 3.5, 3.11], "O78": [10.42, 6.67, 8.42], "O79": [6.38, 5.71, 10.43], "O80": [3.82, 4.3, 10.07], "O81": [9.8, 11.24, 6.71], "O82": [4.3, 1.56, 9.9], "O83": [1.7, 6.0, 8.33], "O84": [11.85, 11.08, 11.05], "O85": [1.6, 8.41, 4.76], "O87": [3.01, 1.49, 0.59], "O88": [4.37, 6.19, 6.2], "O89": [6.65, 3.26, 9.5], "O90": [1.26, 3.4, 1.23], "O91": [9.24, 6.58, 11.07], "O92": [8.3, 11.49, 3.14], "O94": [5.48, 3.67, 0.23], "O95": [11.44, 1.35, 8.04], "O96": [9.21, 2.41, 3.0], "O98": [4.82, 5.83, 2.18], "O99": [6.9, 8.43, 10.76], "O100": [9.23, 8.86, 2.3], "O101": [2.34, 4.18, 6.29], "O102": [1.0, 2.72, 10.08], "O103": [5.24, 1.99, 2.51], "O105": [10.12, 4.2, 9.8], "O107": [8.32, 5.55, 6.87], "In108": [2.87, 2.65, 10.87]}}, {"charge": "−2", "unpaired_electrons": 1, "carriers": "some spread over the cell", "bonds_of_the_added_In": "O at 2.03, O at 2.04, O at 2.05, O at 2.07 Å", "atoms_with_most_spin": [{"atom": "Ge21", "spin": 0.04, "from_the_added_atom_angstrom": 7.8, "bonds": "O at 1.72, O at 1.76, O at 1.76, O at 1.76 Å"}], "unpaired_electrons_tried_in_either_method": [1], "starts": {"HSE06": 2, "r²SCAN": 16}, "largest_force_ev_per_angstrom": 0.018, "relaxed_positions_of_atoms_that_moved_over_0.15_angstrom": {"Ge2": [10.46, 5.88, 9.97], "Ge4": [8.64, 1.06, 2.12], "Ge5": [1.36, 6.79, 9.83], "Ge6": [4.47, 7.64, 7.18], "Ge8": [7.2, 1.61, 9.24], "Ge9": [1.93, 1.81, 1.85], "Ge10": [11.44, 3.89, 1.41], "Ge11": [10.43, 9.72, 6.1], "Ge13": [4.87, -0.04, 9.79], "Ge14": [5.98, 2.33, 6.41], "Ge15": [10.21, 1.34, 6.84], "Ge16": [7.85, 9.89, 2.64], "Ge17": [10.44, 2.9, 4.14], "Ge19": [8.92, 5.73, 0.58], "Ge21": [9.02, 7.02, 7.43], "Ge22": [11.81, 11.35, 0.93], "Ge23": [6.53, 7.21, 9.6], "Ge24": [1.29, 9.9, 10.39], "Ge25": [5.84, 9.28, 11.81], "Ge26": [5.5, 4.17, 10.42], "Ge27": [6.34, 2.92, 1.53], "Ge29": [4.28, 2.31, 3.91], "Ge30": [5.9, 8.08, 4.55], "Ge33": [3.55, 6.79, 2.92], "Ge34": [4.01, 4.5, 6.07], "O37": [10.89, 1.63, 5.24], "O39": [6.89, 9.37, 3.98], "O40": [5.66, 8.49, 6.22], "O41": [2.5, 7.44, 1.7], "O45": [9.76, 0.14, 1.2], "O46": [4.39, 3.99, 4.43], "O48": [7.76, 7.62, 8.45], "O49": [0.06, 3.68, 7.58], "O51": [2.82, 6.93, 10.76], "O52": [8.35, 4.18, -0.02], "O53": [6.72, 6.56, 4.17], "O54": [0.19, 5.85, 10.73], "O55": [4.96, 3.55, 7.17], "O57": [7.15, 3.27, 5.5], "O58": [8.81, 1.7, 9.96], "O60": [4.82, 10.32, 10.89], "O61": [4.53, 10.9, 8.08], "O62": [7.5, 1.74, 0.99], "O63": [2.34, 5.91, 3.85], "O64": [4.33, 8.09, 3.79], "O65": [0.59, 0.67, 2.07], "O67": [4.99, 7.48, 8.81], "O68": [9.38, 8.31, 6.3], "O69": [6.77, 1.29, 7.55], "O70": [6.61, 0.1, 9.9], "O71": [2.65, 1.88, 3.47], "O72": [0.08, 9.48, 1.93], "O73": [10.5, 5.37, 1.32], "O74": [6.9, 10.2, 1.22], "O75": [2.03, 10.95, 9.25], "O77": [11.68, 3.53, 3.12], "O78": [10.44, 6.63, 8.38], "O79": [6.39, 5.7, 10.43], "O80": [3.84, 4.3, 10.07], "O81": [9.8, 11.25, 6.71], "O82": [4.3, 1.55, 9.9], "O83": [1.72, 6.0, 8.34], "O84": [11.86, 11.09, 11.03], "O86": [10.72, 9.98, 4.39], "O87": [3.02, 1.47, 0.59], "O88": [4.38, 6.18, 6.21], "O89": [6.66, 3.24, 9.5], "O90": [1.29, 3.39, 1.23], "O91": [9.24, 6.57, 11.04], "O92": [8.31, 11.49, 3.15], "O94": [5.49, 3.65, 0.23], "O95": [11.44, 1.34, 8.06], "O96": [9.23, 2.42, 3.01], "O97": [4.96, 1.43, 5.28], "O98": [4.81, 5.82, 2.18], "O99": [6.92, 8.42, 10.78], "O100": [9.23, 8.87, 2.3], "O101": [2.34, 4.17, 6.3], "O102": [1.02, 2.7, 10.09], "O103": [5.25, 1.99, 2.52], "O105": [10.14, 4.18, 9.8], "O107": [8.26, 5.53, 6.89], "In108": [2.89, 2.65, 10.88]}}]}